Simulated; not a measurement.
{"formula": "LaMgAl", "space_group": "Imma", "property": "relaxed structure and formation energy", "method": {"name": "r²SCAN", "program": "dft", "known_error": "On alloys and other crystals with few anions or none in our tests, it missed measured formation enthalpies by 0.05 eV per atom and volumes by 1.5% on average. Its competing phases and elements may have used any of our builds. Put on one zero, their energies agreed within 0.13 meV per atom in nine of ten, but about one magnetic run in fifty ended in another state."}, "notes": ["A learned potential took the relaxation's first steps, and DFT finished it. No distortion of lower symmetry was looked for, except any that an order of spins or orbitals brings, so the crystal may be unstable against one.", "The hull is built from a list of measured and predicted phases of these elements, in the same method. Most of those were relaxed by a learned potential and then loosely by DFT, which in a few left the potential's cell as it was.", "The states at the Fermi level are averaged over about 0.1 eV.", "The formation energy is relative to double hcp La, hcp Mg and fcc Al."], "values": {"formation_energy_eV_per_atom": -0.348, "energy_above_hull_meV_per_atom": 4, "cohesive_energy_eV_per_atom": 3.43, "band_gap_eV": 0.0, "states_at_fermi_level_per_eV_per_atom": 0.48, "unenhanced_sommerfeld_coefficient_mJ_per_K2_per_mol_of_atoms": 1.12, "density_g_per_cm3": 4.24, "volume_Å3_per_atom": 24.83, "magnetic_order": "none", "dimensions_of_bonding": 3, "is_polar": false, "nearest_neighbours_Å": {"Mg–Mg": 2.93, "Mg–Al": 2.97, "La–Al": 3.37}, "neighbours": {"La": "6 Al (2 at 3.37 and 4 at 3.50 Å), 4 La (2 at 3.46 and 2 at 3.83 Å) and 6 Mg (4 at 3.51 and 2 at 3.56 Å)", "Mg": "2 Mg at 2.93 Å, 4 Al at 2.97 Å and 6 La (4 at 3.51 and 2 at 3.56 Å) [icosahedron]", "Al": "4 Mg at 2.97 Å, 2 Al at 3.05 Å and 6 La (2 at 3.37 and 4 at 3.50 Å) [icosahedron]"}, "lowest_mixture_of_other_formulas": [{"formula": "LaMg3", "space_group": "Fm-3m", "share_of_atoms": 0.444, "formation_energy_eV_per_atom": -0.152, "structure_is_from": "the Materials Project"}, {"formula": "LaAl2", "space_group": "Fd-3m", "share_of_atoms": 0.333, "formation_energy_eV_per_atom": -0.541, "structure_is_from": "the Materials Project"}, {"formula": "LaAl", "space_group": "Cmcm", "share_of_atoms": 0.222, "formation_energy_eV_per_atom": -0.466, "structure_is_from": "the Materials Project"}], "energy_above_that_mixture_meV_per_atom": 4}, "structure": {"cell": {"a": 5.856, "b": 6.102, "c": 8.34}, "sites": [["La", "4e", 0, 0.25, 0.6393], ["Mg", "4c", 0.25, 0.25, 0.25], ["Al", "4a", 0, 0, 0]], "relaxed_in": "r²SCAN", "before_relaxation": {"source": "a calculated one from the Alexandria database", "space_group": "Imma", "cell": {"a": 5.865, "b": 6.097, "c": 8.35}, "sites": [["La", "4e", 0, 0.25, 0.639], ["Mg", "4c", 0.25, 0.25, 0.25], ["Al", "4a", 0, 0, 0]]}}, "notes_on_the_results": {"notes": ["Another structure of this formula, one built by analogy with a form of YMgAl, in space group P-62m, lies 5 meV per atom above the crystal, which counts as a tie, and its volume is about 8% larger.", "No lower state came from starting with parallel or opposed spins."]}, "run_times": {"relaxation_and_ground_state": ["The learned potential PET-MAD, first guess at the structure, which DFT may not use (6 atoms): 11 s on 4 vCPUs (AMD EPYC).", "r²SCAN single point, 9 runs: from 8 s (6 atoms, 6×6×6 k-mesh, light settings) to 21 s (12 atoms, 108 k-points, spin-polarised, light settings) on 4 vCPUs (AMD EPYC), summing to 2.2 min.", "r²SCAN single point, 2 runs (12 atoms, 108 k-points, spin-polarised, light settings): 7 to 11 s each on 16 vCPUs (AMD EPYC).", "r²SCAN relaxation (6 atoms, 288 k-points, 5 steps): 8 s on 16 vCPUs (AMD EPYC).", "r²SCAN single point with band energies (6 atoms, 300 k-points, bands at 244 k-points): 8 s on 16 vCPUs (AMD EPYC).", "Together these used 19 vCPU-minutes."]}}